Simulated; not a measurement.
{"formula": "Sr3Pd3Ga", "space_group": "C2/m", "property": "relaxed structure and formation energy", "method": {"name": "r²SCAN", "program": "dft", "known_error": "On alloys and other crystals with few anions or none in our tests, it missed measured formation enthalpies by 0.05 eV per atom and volumes by 1.5% on average. Its competing phases and elements may have used any of our builds. Put on one zero, their energies agreed within 0.13 meV per atom in nine of ten, but about one magnetic run in fifty ended in another state."}, "notes": ["The hull is built from a list of measured and predicted phases of these elements, in the same method. Most of those were relaxed by a learned potential and then loosely by DFT, which in a few left the potential's cell as it was.", "In our tests the cohesive energies of 22 transition metals missed by 0.4 eV per atom on average, and a compound carries its elements' errors in proportion.", "The states at the Fermi level are averaged over about 0.1 eV.", "A label such as Sr1 counts that element's sites, in the structure's order.", "The formation energy is relative to fcc Sr (ferromagnetic in r²SCAN, unlike the real metal; the moments lower that metal by about 8 meV per Sr atom), fcc Pd (ferromagnetic in r²SCAN, unlike the real metal; the moments lower that metal by about 10 meV per Pd atom) and α-Ga.", "Our list of phases has no other structure of this formula, so none was compared."], "structure": {"cell": {"a": 11.393, "b": 4.411, "c": 15.293, "beta": 111.11}, "sites": [["Sr", "4i", 0.0256, 0, 0.3834], ["Sr", "4i", 0.101, 0, 0.9237], ["Sr", "4i", 0.2463, 0, 0.2301], ["Pd", "4i", 0.3528, 0, 0.46], ["Pd", "4i", 0.3916, 0, 0.9212], ["Pd", "4i", 0.4385, 0, 0.7557], ["Ga", "4i", 0.2589, 0, 0.5956]], "relaxed_in": "r²SCAN", "before_relaxation": {"source": "a calculated one from the Alexandria database", "space_group": "C2/m", "cell": {"a": 11.461, "b": 4.465, "c": 15.254, "beta": 110.94}, "sites": [["Sr", "4i", 0.0251, 0, 0.383], ["Sr", "4i", 0.1012, 0, 0.9232], ["Sr", "4i", 0.2461, 0, 0.2307], ["Pd", "4i", 0.3595, 0, 0.4592], ["Pd", "4i", 0.39, 0, 0.9211], ["Pd", "4i", 0.4406, 0, 0.7546], ["Ga", "4i", 0.2592, 0, 0.5925]]}}, "values": {"formation_energy_eV_per_atom": -0.65, "energy_above_hull_meV_per_atom": 30, "cohesive_energy_eV_per_atom": 3.58, "band_gap_eV": 0.0, "states_at_fermi_level_per_eV_per_atom": 0.42, "unenhanced_sommerfeld_coefficient_mJ_per_K2_per_mol_of_atoms": 1.0, "density_g_per_cm3": 6.04, "volume_Å3_per_atom": 25.61, "magnetic_order": "none", "dimensions_of_bonding": 3, "is_polar": false, "nearest_neighbours_Å": {"Pd–Ga": 2.54, "Pd–Pd": 2.76, "Sr–Pd": 3.11}, "neighbours": {"Sr1": "7 Pd at 3.18 to 3.48 Å, 4 Ga (2 at 3.23 and 2 at 3.37 Å) and 3 Sr (1 at 3.82 and 2 at 3.89 Å)", "Sr2": "7 Pd at 3.22 to 3.39 Å and 6 Sr at 3.81 to 4.05 Å", "Sr3": "6 Pd at 3.11 to 3.52 Å, 2 Ga at 3.48 Å and 6 Sr at 3.81 to 4.05 Å", "Pd1": "3 Ga (2 at 2.54 and 1 at 2.65 Å), 1 Pd at 3.13 Å and 6 Sr at 3.18 to 3.48 Å", "Pd2": "2 Pd at 2.76 and 2.77 Å (113° apart) and 7 Sr at 3.17 to 3.32 Å", "Pd3": "1 Ga at 2.56 Å, 1 Pd at 2.77 Å (Ga–Pd–Pd 121°) and 7 Sr at 3.11 to 3.52 Å", "Ga": "4 Pd (2 at 2.54, 1 at 2.56 and 1 at 2.65 Å) and 6 Sr (2 at 3.23, 2 at 3.37 and 2 at 3.48 Å)"}, "shortest_distances_of_other_pairs_Å": {"Ga–Ga": 3.61}, "lowest_mixture_of_other_formulas": [{"formula": "Sr2Pd2Ga", "space_group": "Fdd2", "share_of_atoms": 0.714, "formation_energy_eV_per_atom": -0.71, "structure_is_by_analogy": true}, {"formula": "SrPd", "space_group": "Cmcm", "share_of_atoms": 0.286, "formation_energy_eV_per_atom": -0.606, "structure_is_from": "the Materials Project"}], "energy_above_that_mixture_meV_per_atom": 30}, "notes_on_the_results": {"notes": ["DFT reaches this structure both by itself and after a learned potential has taken the relaxation's first steps. No distortion of lower symmetry was looked for, except any that an order of spins or orbitals brings, so the crystal may be unstable against one.", "No lower state came from starting with parallel spins."]}, "run_times": {"relaxation_and_ground_state": ["The learned potential PET-MAD, first guess at the structure, which DFT may not use (14 atoms): 18 s on 4 vCPUs (AMD EPYC).", "r²SCAN single point, 4 runs (14 atoms): from 20 s (108 k-points, light settings) to 28 s (30 k-points, spin-polarised) on 4 vCPUs (AMD EPYC), summing to 96 s.", "r²SCAN single point, 6 runs (14 atoms): from 12 s (108 k-points, spin-polarised, light settings) to 18 s (288 k-points) on 16 vCPUs (AMD EPYC), summing to 88 s.", "r²SCAN relaxation, 4 runs (14 atoms): from 13 s (48 k-points, 4 steps) to 59 s (288 k-points, 9 steps) on 16 vCPUs (AMD EPYC), summing to 1.9 min.", "r²SCAN single point with band energies (14 atoms, 144 k-points, bands at 232 k-points): 39 s on 16 vCPUs (AMD EPYC).", "Together these used 71 vCPU-minutes."]}}